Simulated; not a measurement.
{"formula": "Cd3AsCl3", "space_group": "Pnma", "property": "relaxed structure and formation energy", "method": {"name": "r²SCAN+rVV10", "program": "dft"}, "notes": ["A learned potential took the relaxation's first steps, and DFT finished it. No distortion of lower symmetry was looked for, except any that an order of spins or orbitals brings, so the crystal may be unstable against one.", "The hull is built from a list of measured and predicted phases of these elements, in the same method. Most of those were relaxed by a learned potential and then loosely by DFT, which in a few left the potential's cell as it was.", "A label such as Cd1 counts that element's sites, in the structure's order.", "The formation energy is relative to hcp Cd, grey As and Cl₂ molecules.", "The gap in r²SCAN+rVV10 is typically 20 to 30% too narrow, by our tests."], "caution": "Some of these results are doubtful; see the notes after them.", "values": {"formation_energy_eV_per_atom": -0.962, "energy_above_hull_meV_per_atom": 11, "cohesive_energy_eV_per_atom": 2.53, "band_gap_eV": 1.93, "gap_is_direct": false, "least_direct_gap_eV": 2.0, "density_g_per_cm3": 4.61, "volume_Å3_per_atom": 26.71, "magnetic_order": "none", "dimensions_of_bonding": 3, "is_polar": false, "nearest_neighbours_Å": {"Cd–As": 2.52, "Cd–Cl": 2.52}, "neighbours": {"Cd1": "2 As at 2.52 Å (180° apart) and 4 Cl (2 at 3.06 and 2 at 3.12 Å)", "Cd2": "1 As at 2.52 Å and 3 Cl (2 at 2.56 and 1 at 2.63 Å) [CdAsCl₃ tetrahedron, angles 93 to 123°]", "Cd3": "5 Cl (1 at 2.52, 2 at 2.74 and 2 at 3.07 Å) and 1 As at 2.55 Å [CdCl₅As octahedron, uneven bonds, angles 75 to 104°]", "As": "4 Cd (3 at 2.52 and 1 at 2.55 Å)", "Cl1": "4 Cd (1 at 2.52, 1 at 2.63 and 2 at 3.12 Å, the nearest two 114° apart)", "Cl2": "4 Cd at 2.56 to 3.07 Å"}, "shortest_distances_of_other_pairs_Å": {"Cd–Cd": 3.98}, "lowest_mixture_of_other_formulas": [{"formula": "CdCl2", "space_group": "R-3m", "share_of_atoms": 0.643, "formation_energy_eV_per_atom": -1.429, "structure_is_from": "the Materials Project"}, {"formula": "Cd3As2", "space_group": "I4_1/acd", "share_of_atoms": 0.357, "formation_energy_eV_per_atom": -0.152, "structure_is_from": "the Materials Project"}], "energy_above_that_mixture_meV_per_atom": 11}, "measured": ["Measured at an unlisted temperature: a = 13.144 Å, b = 8.102 Å and c = 7.082 Å (Rebbah et al., Acta Crystallographica B, 1980; COD 1001625). The relaxed volume is 0.8% smaller. In the measured cell, the relaxed fractional coordinates put every atom within 0.07 Å of its measured place.", "Measured: volume 26.93 Å³/atom (diffraction)."], "structure": {"cell": {"a": 13.183, "b": 8.056, "c": 7.042}, "sites": [["Cd", "4a", 0, 0, 0], ["Cd", "4c", 0.0874, 0.25, 0.5066], ["Cd", "4c", 0.26, 0.25, 0.0053], ["As", "4c", 0.0829, 0.25, 0.1496], ["Cl", "4c", 0.4167, 0.25, 0.8009], ["Cl", "8d", 0.1692, 0.0186, 0.7035]], "relaxed_in": "r²SCAN+rVV10", "before_relaxation": {"source": "a measured one from the Crystallography Open Database", "space_group": "Pnma", "cell": {"a": 13.144, "b": 8.102, "c": 7.082}, "sites": [["Cd", "4a", 0, 0, 0], ["Cd", "4c", 0.0878, 0.25, 0.4973], ["Cd", "4c", 0.2585, 0.25, 0.001], ["As", "4c", 0.0822, 0.25, 0.1436], ["Cl", "4c", 0.4179, 0.25, 0.8074], ["Cl", "8d", 0.169, 0.0216, 0.6946]]}}, "notes_on_the_results": {"notes": ["Through its 2 As and 4 Cl, Cd1 shares edges with 6 Cd, and corners with 6 Cd (Cd–As/Cl–Cd 115 to 133°). Through its 1 As and 3 Cl, Cd2 shares edges with 3 Cd, and corners with 6 Cd (Cd–As/Cl–Cd 112 to 116°). Through its 1 As and 5 Cl, Cd3 shares edges with 3 Cd, and corners with 12 Cd (Cd–As/Cl–Cd 112 to 134°).", "Another structure of this formula, one built by analogy with a form of Cd₃PCl₃, in space group P-3m1, lies 2 meV per atom above the crystal, which counts as a tie, and has nearly the same volume.", "The relaxed crystal is itself among the listed phases, one from the Materials Project, and the Materials Project or the COD lists a sample in its space group.", "No moments survive from a start with parallel spins.", "The band gap is indirect, from a point near k = (0, 0.27, 0) to Γ. At their nearest, the two edges' k-points lie 0.21 Å⁻¹ apart. The least direct gap lies at Γ. Here k is in the reciprocal axes of the conventional cell."], "on_the_method": {"known_error": "On compounds with a large volume per atom in our tests, it missed measured formation enthalpies by 0.06 eV per atom and volumes by 1.7% on average. Its competing phases and elements may have used any of our builds. Put on one zero, their energies agreed within 0.13 meV per atom in nine of ten, but about one magnetic run in fifty ended in another state."}}, "run_times": {"relaxation_and_ground_state": ["r²SCAN+rVV10 single point, 2 runs (28 atoms): 16 s (18 k-points, spin-polarised) and 18 s (72 k-points) on 16 vCPUs (AMD EPYC).", "r²SCAN+rVV10 relaxation (28 atoms, 18 k-points, 6 steps): 20 s on 16 vCPUs (AMD EPYC).", "r²SCAN+rVV10 single point with band energies, 2 runs (28 atoms, 18 k-points): 14 s (bands at 14 k-points) and 30 s (bands at 61 k-points) on 16 vCPUs (AMD EPYC).", "Together these used 26 vCPU-minutes."]}}